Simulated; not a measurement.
{"formula": "Ba2Cu(OH)6", "space_group": "P2_1/c", "property": "electric field gradients and quadrupole couplings", "method": {"name": "r²SCAN+U (U = 3 eV on Cu)", "program": "dft", "known_error": "In our tests on 74 crystals, none a known magnet or with a U, 83 quadrupole couplings lay typically 10% from the measured ones, but small ones can be far off, and in four salts with nearly degenerate d orbitals Fe's Mössbauer splittings were mostly 1.6 to 3 times too large."}, "notes": ["The gradients are for atoms at rest. Vzz is the tensor's principal value of largest size. A coupling is the size of eQVzz/h, for the isotope's tabulated quadrupole moment Q (Stone, IAEA, INDC(NDS)-0833, 2021). A site's number counts its element's sites in the structure's order.", "The gradients are those of the magnetic state, whose order, uneven filling of the orbitals or slight distortion can give a site a gradient or an asymmetry that the structure's symmetry forbids. Where it makes a site's atoms differ, the largest is given. An NQR line leaves out the hyperfine field of that order, which would split it.", "Our tests had no ²H. Where water or a CH₃, NH₃ or NH₄ group turns, a measured coupling is an average, and can be far smaller.", "The remaining notes are on the crystal's structure and ground state.", "In our tests on ten oxides and oxychlorides of divalent Cu, the gap in r²SCAN with a U missed measured ones by 0.4 eV on average, and was from 1.0 too narrow to 0.4 too wide.", "r²SCAN+U can choose the wrong magnetic order, or give one to a crystal that really has none."], "caution": "Some of these results are doubtful; see the notes after them.", "structure": {"cell": {"a": 6.002, "b": 6.499, "c": 10.051, "beta": 124.12}, "sites": [["Ba", "4e", 0.2847, 0.0689, 0.7482], ["Cu", "2a", 0, 0, 0], ["O", "4e", 0.1411, 0.026, 0.2289], ["O", "4e", 0.1922, 0.7379, 0.0385], ["O", "4e", 0.4455, 0.2469, 0.0591], ["H", "4e", 0.2729, 0.5816, 0.7928], ["H", "4e", 0.2811, 0.7374, 0.9815], ["H", "4e", 0.3415, 0.1503, 0.4774]], "relaxed_in": "r²SCAN+U (U = 3 eV on Cu)", "starting_structure": "a measured one from the Crystallography Open Database"}, "values": {"sites": {"Ba": {"Vzz_1e21_V_per_m2": -5.44, "asymmetry": 0.9, "isotope": "137Ba", "quadrupole_coupling_size_MHz": 31.0, "highest_NQR_line_MHz": 17.5}, "Cu": {"Vzz_1e21_V_per_m2": -10.4, "asymmetry": 0.05, "Vzz_axis": "at 89° to its shortest bond (to O)", "isotope": "63Cu", "quadrupole_coupling_size_MHz": 55.4, "highest_NQR_line_MHz": 27.7}, "O1": {"Vzz_1e21_V_per_m2": 9.89, "asymmetry": 0.63, "isotope": "17O", "quadrupole_coupling_size_MHz": 6.12, "highest_NQR_line_MHz": 1.72}, "O2": {"Vzz_1e21_V_per_m2": 10.5, "asymmetry": 0.61, "isotope": "17O", "quadrupole_coupling_size_MHz": 6.48, "highest_NQR_line_MHz": 1.83}, "O3": {"Vzz_1e21_V_per_m2": 12.7, "asymmetry": 0.09, "isotope": "17O", "quadrupole_coupling_size_MHz": 7.85, "highest_NQR_line_MHz": 2.35}, "H1": {"Vzz_1e21_V_per_m2": 3.56, "asymmetry": 0.04, "isotope": "2H", "quadrupole_coupling_size_MHz": 0.246, "highest_NQR_line_MHz": 0.186}, "H2": {"Vzz_1e21_V_per_m2": 3.64, "asymmetry": 0.01, "isotope": "2H", "quadrupole_coupling_size_MHz": 0.252, "highest_NQR_line_MHz": 0.19}, "H3": {"Vzz_1e21_V_per_m2": 4.3, "asymmetry": 0.02, "isotope": "2H", "quadrupole_coupling_size_MHz": 0.297, "highest_NQR_line_MHz": 0.225}}}, "ground_state": {"method": "r²SCAN+U", "program": "dft", "energy_above_hull_meV_per_atom": 0, "magnetic_order": "antiferromagnetic", "kind_of_order_is_decided_in_this_method": false}, "notes_on_the_results": {"notes": ["Among the atoms of Cu, Vzz lies along 2 different directions.", "By Löwdin's projections, Cu's d orbitals hold 9.28 electrons, and dxy + dx²−y² − (dxz + dyz)/2 − dz² is −0.63, with z along the axis of Vzz. These counts move charge from anions to cations, so they compare only between sites with like neighbours, and to about 0.03 electron. A positive imbalance makes Vzz more positive, but uneven p orbitals, which aren't counted, often outweigh it.", "Where the asymmetry is near 1, Vzz's sign and axis say little.", "The remaining notes are on the crystal's structure and ground state.", "The magnetic order is undecided, since the lowest states are too close to rank with confidence.", "The gap depends on the order: in r²SCAN+U and on the same k-points, another state, with a net moment of 1.0 μB per formula unit, has a gap that is 0.12 eV narrower.", "The electrons with a U may settle in several states, and this is the lowest that a search found in this cell."]}, "run_times": {"this_property": ["r²SCAN+U single point with electric field gradients (30 atoms, 120 k-points, spin-polarised): 37 s on 16 vCPUs (AMD EPYC).", "r²SCAN+U single point (30 atoms, 120 k-points, spin-polarised): 63 s on 16 vCPUs (AMD EPYC).", "Together these used 27 vCPU-minutes."]}}